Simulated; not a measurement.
{"formula": "Sc5Co4Ir", "space_group": "P4/mmm", "property": "Mössbauer parameters", "of": {"nucleus": "193Ir"}, "method": {"name": "r²SCAN", "program": "dft", "known_error": "These runs use the DFT code's usual PAW data, as the ground state did."}, "notes": ["The hyperfine field rests on the calculated magnetic order, leaves out its orbital and dipolar parts, which can be as large, and isn't given as a value. It has hardly been tested at this nucleus, and may be several times off.", "Spin–orbit coupling is left out, which can move the gradients at and beside Ir. In our tests it moved some heavy elements' by next to nothing, and Bi's in Bi₂Se₃ by over half.", "The gradients are those of the magnetic state, whose order, uneven filling of the orbitals or slight distortion can give a site a gradient or an asymmetry that the structure's symmetry forbids.", "The remaining notes are on the crystal's structure and ground state.", "r²SCAN puts the magnetic metals Cr, Fe and Co too low in energy beside many of their compounds, so one that has been made can seem unstable, most of all where that element is among its competing phases.", "r²SCAN can give a metal moments that are too large, or that the real one lacks, and can choose the wrong order."], "caution": "The crystal's structure or ground state is in some doubt; see the notes after the results.", "values": {"sites": {"Ir": {"isomer_shift_mm_per_s": 1.27, "quadrupole_splitting_mm_per_s": -0.83, "Vzz_1e21_V_per_m2": -5.38, "asymmetry": 0, "Vzz_axis": "along c", "contact_hyperfine_field_T": null}}}, "structure": {"cell": {"a": 3.171, "c": 15.606}, "sites": [["Sc", "1a", 0, 0, 0], ["Sc", "2g", 0, 0, 0.1978], ["Sc", "2g", 0, 0, 0.3957], ["Co", "2h", 0.5, 0.5, 0.0987], ["Co", "2h", 0.5, 0.5, 0.2963], ["Ir", "1d", 0.5, 0.5, 0.5]], "relaxed_in": "r²SCAN", "starting_structure": "a calculated one from the Alexandria database"}, "ground_state": {"method": "r²SCAN", "program": "dft", "energy_above_hull_meV_per_atom": 15, "magnetic_order": "antiferromagnetic"}, "notes_on_the_results": {"notes": ["The parameters are for atoms at rest. Velocities are for the γ ray of 73 keV. The splitting has the sign of eQVzz, for the ground level's tabulated quadrupole moment Q of +751 mb (Stone, IAEA, INDC(NDS)-0833, 2021).", "At Ir, a coarser mesh of k-points changes the quadrupole splitting by 0.07 mm/s.", "At Ir the calculation gives a contact hyperfine field of size 8.4 T.", "By Löwdin's projections in the DFT code, Ir's d orbitals hold 8.11 electrons, and dxy + dx²−y² − (dxz + dyz)/2 − dz² is −0.03, with z along the axis of Vzz. These counts move charge from anions to cations, so they compare only between sites with like neighbours, and to about 0.03 electron. A positive imbalance makes Vzz more positive, but uneven p orbitals, which aren't counted, often outweigh it.", "The isomer shift is against Ir metal, from the density at the nucleus by a straight line that is fitted to the measured shifts of 7 sites. So few sites make the known error itself unsure, and five of them are complex ions, which we calculated in salts of our own choice.", "The remaining notes are on the crystal's structure and ground state.", "Against the structure on which the magnetic orders were first compared, the lowest one's relaxation strains the crystal by up to 1.6%."]}, "run_times": {"this_property": ["r²SCAN single point with electric field gradients (20 atoms, 578 k-points, spin-polarised): 3.7 min on 16 vCPUs (Intel Xeon).", "r²SCAN single point with electric field gradients on a coarser k-mesh as a check (20 atoms, 288 k-points, spin-polarised): 6.5 min on 4 vCPUs (Intel Xeon).", "r²SCAN single point (20 atoms, 288 k-points, spin-polarised): 96 s on 16 vCPUs (AMD EPYC).", "Together these used 1.8 vCPU-hours."]}}